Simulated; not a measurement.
{"formula": "CsBaPO4", "space_group": "Pnma", "property": "electric field gradients and quadrupole couplings", "method": {"name": "r²SCAN", "program": "dft", "known_error": "In our tests on 74 crystals, 83 quadrupole couplings of various elements lay typically 10% from the measured ones, and within 25% four times in five, though small ones can be far off."}, "notes": ["The gradients are for atoms at rest. Vzz is the tensor's principal value of largest size. A coupling is the size of eQVzz/h, for the isotope's tabulated quadrupole moment Q (Stone, IAEA, INDC(NDS)-0833, 2021). A site's number counts its element's sites in the structure's order.", "The remaining notes are on the crystal's structure and ground state.", "The gap in r²SCAN is typically 20 to 30% too narrow, by our tests."], "caution": "The crystal's structure or ground state is in some doubt; see the notes after the results.", "values": {"sites": {"Cs": {"Vzz_1e21_V_per_m2": 4.74, "asymmetry": 0.49, "isotope": "133Cs", "quadrupole_coupling_size_MHz": 0.393, "highest_NQR_line_MHz": 0.082}, "Ba": {"Vzz_1e21_V_per_m2": -9.91, "asymmetry": 0.42, "isotope": "137Ba", "quadrupole_coupling_size_MHz": 56.5, "highest_NQR_line_MHz": 29.1}, "P": {"Vzz_1e21_V_per_m2": 0.187, "asymmetry": 0.44}, "O1": {"Vzz_1e21_V_per_m2": 7.21, "asymmetry": 0.04, "Vzz_axis": "towards a neighbouring P", "isotope": "17O", "quadrupole_coupling_size_MHz": 4.46, "highest_NQR_line_MHz": 1.34}, "O2": {"Vzz_1e21_V_per_m2": 8.32, "asymmetry": 0.14, "Vzz_axis": "towards a neighbouring P", "isotope": "17O", "quadrupole_coupling_size_MHz": 5.15, "highest_NQR_line_MHz": 1.54}, "O3": {"Vzz_1e21_V_per_m2": 8.08, "asymmetry": 0.14, "Vzz_axis": "towards a neighbouring P", "isotope": "17O", "quadrupole_coupling_size_MHz": 5.0, "highest_NQR_line_MHz": 1.5}}}, "structure": {"cell": {"a": 8.095, "b": 5.744, "c": 10.479}, "sites": [["Cs", "4c", 0.1412, 0.25, 0.0811], ["Ba", "4c", 0.0104, 0.25, 0.6848], ["P", "4c", 0.2159, 0.25, 0.4062], ["O", "4c", 0.0246, 0.25, 0.413], ["O", "4c", 0.285, 0.25, 0.5443], ["O", "8d", 0.2256, 0.528, 0.8353]], "relaxed_in": "r²SCAN", "starting_structure": "a guess, made by putting other elements into another crystal's structure, and relaxing or resizing it with learned potentials"}, "ground_state": {"method": "r²SCAN", "program": "dft", "energy_above_hull_meV_per_atom": 0, "magnetic_order": "none"}, "notes_on_the_results": {"notes": ["By Löwdin's projections, O1's p orbital along the axis of Vzz holds 1.55 electrons, and the two across it 1.75 each on average; O2's p orbital along the axis of Vzz holds 1.55 electrons, and the two across it 1.75 each on average; O3's p orbital along the axis of Vzz holds 1.55 electrons, and the two across it 1.75 each on average. These counts move charge from anions to cations, so they compare only between sites with like neighbours, and to about 0.03 electron. In our tests such counts followed large changes of a gradient, but not always those of about 10%.", "The remaining notes are on the crystal's structure and ground state.", "Learned potentials relaxed some other structures of this formula and put them higher, and DFT didn't calculate them, so one may still be lower."]}, "run_times": {"this_property": ["r²SCAN single point with electric field gradients (28 atoms, 90 k-points): 11 s on 16 vCPUs (Intel Xeon).", "r²SCAN single point (28 atoms, 90 k-points): 18 s on 16 vCPUs (Intel Xeon).", "Together these used 7.7 vCPU-minutes."]}}